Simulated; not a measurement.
{"formula": "Ba2EuAlO5", "space_group": "P2_1", "property": "effective masses", "method": {"name": "r²SCAN without spin–orbit coupling or phonons, as the bare bands' conductivity masses, averaged over each edge's carriers at 300 K", "program": "The DFT code and BoltzTraP2 26.3.1"}, "notes": ["A carrier's mass is the harmonic mean over directions.", "The distance to the next band is the least at one k-point, among the states within 0.1 eV of the edge.", "A density-of-states mass is that of one band with both spins which would hold as many carriers.", "Spin–orbit coupling on its heavy atoms can change the masses markedly.", "The moments are held in their order, which a real crystal may have lost at 300 K. Another order, even of nearly the same energy, can halve or double a heavy mass.", "Values are capped at 50 mₑ. A heavier mass is only rough, and the interpolation's noise can make it far too light.", "The remaining notes are on the crystal's structure and ground state.", "r²SCAN puts Eu's filled 4f levels too high, which narrows the gap of a compound of divalent Eu or closes it, and its volume can be 5% too small. It also binds trivalent Eu too weakly, by about 0.6 eV for each Eu atom beyond its usual error, in our test against measurement.", "Beside the open 4f shell of trivalent Ce, Eu or Yb, the gap in r²SCAN usually opens at the 4f levels, and was 4 to 8 times too narrow in our tests on five oxides.", "r²SCAN can choose the wrong magnetic order, or give one to a crystal that really has none."], "caution": "Some of these results are doubtful; see the notes after them.", "values": {"electron_mass_mₑ": 8.4, "electron_masses_by_direction_mₑ": {"along b": 2.9, "at 13° from a": "over 50", "at 13° from the normal to the ab plane": "over 50"}, "electron_density_of_states_mass_mₑ": 8.5, "effective_density_of_conduction_states_at_300_K_per_cm3": 6.2e+20, "conduction_bottom_at": "Γ", "distance_to_the_next_conduction_band_of_its_spin_eV": 0.19, "distance_to_the_conduction_bottom_of_the_other_spin_eV": 3.05, "hole_mass_mₑ": 4.5, "hole_masses_by_direction_mₑ": {"along b": 2.2, "at 12° from [10−1]": 6.1, "at 10° from [101]": 17}, "hole_density_of_states_mass_mₑ": 2.7, "effective_density_of_valence_states_at_300_K_per_cm3": 1.1e+20, "valence_top_at": "Γ", "distance_to_the_next_valence_band_of_its_spin_eV": 0.37, "distance_to_the_valence_top_of_the_other_spin_eV": 1.26}, "structure": {"cell": {"a": 7.279, "b": 6.063, "c": 7.483, "beta": 117.06}, "sites": [["Ba", "2a", 0.1267, 0.0003, 0.3912], ["Ba", "2a", 0.3239, 0.5, 0.1365], ["Eu", "2a", 0.3984, 0.5007, 0.6529], ["Al", "2a", 0.1655, 0.9962, 0.8409], ["O", "2a", 0.0982, 0.5064, 0.3358], ["O", "2a", 0.2269, 0.0083, 0.0968], ["O", "2a", 0.2582, 0.7466, 0.7884], ["O", "2a", 0.2804, 0.2215, 0.7783], ["O", "2a", 0.4949, 0.7638, 0.5055]], "relaxed_in": "r²SCAN", "starting_structure": "a guess, made by putting other elements into another crystal's structure, and relaxing or resizing it with learned potentials"}, "ground_state": {"method": "r²SCAN", "program": "dft", "energy_above_hull_meV_per_atom": 0, "magnetic_order": "ferromagnetic", "kind_of_order_is_decided_in_this_method": false}, "notes_on_the_results": {"notes": ["Electrons, whose edge lies at Γ: 2.87 mₑ along b, 190 at 13° from a and 530 at 13° from the normal to the ab plane, with a harmonic mean of 8.45. Their density-of-states mass, that of one band with both spins which would hold as many carriers as all their valleys do, is 8.51 mₑ. At the edge's own wavevector, the next band of its spin lies 0.48 eV higher. Among the states within 0.1 eV of the edge, that vertical distance falls to about 0.19 eV. The other spin's edge lies about 3.05 eV higher.", "The gap of these bands, 0.30 eV, is well under HSE06's, 3.57, so their edges may be other states than the real ones, or have other shapes.", "The remaining notes are on the crystal's structure and ground state.", "Its Eu has a moment of about 6 μB, which marks it as trivalent, or nearly so. The real trivalent ion has no moment in its ground state, since its orbital moment, which is left out here, cancels its spin. r²SCAN also puts its one empty majority-spin 4f level at or just above the Fermi level, which closes any real gap or makes it far too narrow.", "The magnetic order is undecided, since the lowest states are too close to rank with confidence."], "on_the_method": {"known_error": "We have no test on magnets or on bands as narrow as its electrons' and holes', whose masses depend strongly on the functional, and whose real carriers often hop as small polarons."}}, "run_times": {"this_property": ["r²SCAN single point with band energies, 6 runs (18 atoms, 192 k-points, spin-polarised): from 45 s (bands at 253 k-points) to 2.4 min (bands at 320 k-points) on 16 vCPUs, summing to 8.5 min.", "BoltzTraP2, band interpolation and Boltzmann transport (18 atoms, 5 bands, 299 irreducible k-points): 5 s on 4 vCPUs (AMD EPYC).", "Together these used 2.3 vCPU-hours."]}}